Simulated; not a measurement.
{"formula": "MgGa2Se2S2", "space_group": "R-3m", "property": "point defect", "of": {"defect": "N on Se's site"}, "method": {"name": "HSE06 supercell at one k-point, with the atoms held where r²SCAN+rVV10 left them after a search in PBEsol, and corrected for its size", "program": "VASP 6.6.1, with our DFT code for the band gap and the permittivities, and pydefect 0.10.1 for the correction", "known_error": "Only two deep acceptors' levels were checked, which were 0.06 and 0.13 eV deeper than measured; it binds localised holes less deeply than our study in r²SCAN, by up to 2 eV in the widest gaps."}, "notes": ["Charges from +1 to −1 were calculated, in a supercell of 49 atoms whose images lie 10.1 Å apart. There, at one mean-value k-point, away from Γ, VASP relaxed eight defect structures with PBEsol, and then, with r²SCAN+rVV10, the best at each charge that the defect held. A relaxation stops, often at its first step in the second functional, once it is predicted to gain under 4 meV more in the first or 8 meV in the second, and that gain is counted. One that runs out of steps may have up to 50 meV left. The size correction (after Kumagai and Oba) uses a static permittivity of 6.6 to 10.4 by axis.", "Only the nearest neighbours are listed, so longer bonds may be left out.", "The remaining notes are on the crystal's structure and ground state.", "The gap in r²SCAN+rVV10 is typically 20 to 30% too narrow, by our tests."], "structure": {"cell": {"a": 3.806, "c": 37.604}, "sites": [["Mg", "3a", 0, 0, 0], ["Ga", "6c", 0, 0, 0.2401], ["Se", "6c", 0, 0, 0.1227], ["S", "6c", 0, 0, 0.2982]], "relaxed_in": "r²SCAN+rVV10", "starting_structure": "a calculated one, made by putting other elements into a structure from the Materials Project or the Crystallography Open Database and relaxing it with the learned potential PET-OMat"}, "values": {"host_band_gap_eV": 2.38, "stable_charges": [1, -1], "transition_levels": [{"charges": "+1/-1", "above_valence_band_eV": 0.68, "below_conduction_band_eV": 1.7}]}, "ground_state": {"method": "r²SCAN+rVV10", "program": "our DFT code", "energy_above_hull_meV_per_atom": 0, "magnetic_order": "none"}, "notes_on_the_results": {"notes": ["VASP then ran HSE06 on three of the defect's structures and on the perfect cell, with the atoms held. Those are the states that were stable in r²SCAN or might become so, and the hybrid hasn't tested any other charge. The valence-band top is the perfect cell's highest level, moved by r²SCAN's step from its k-point to the true top, and the gap of 2.4 eV is HSE06's by our DFT code.", "As the Fermi level rises through the gap, the defect's charge goes from +1 to −1. (+1/−1) lies 0.68 eV above the valence-band top and 1.70 eV below the conduction-band bottom. It takes more than one electron at once (negative U), and there the charge 0 lies 0.22 eV higher.", "Counting from the valence-band top, the study from r²SCAN+rVV10's energies, in the same gap, has (+1/0) at 0.43 eV; (0/−1) at 0.62 eV. That study's energy at a charge of 0 isn't plain r²SCAN's, whose self-interaction tends to spread a carrier. The trapped hole's energy is taken from its orbital, as calculated in the same structure without that carrier.", "At a charge of −1, it has 3 Ga at 1.93 Å, where Se had 3 Ga at 2.46 Å, and lies 0.5 Å off the site. At a charge of +1, it has 3 Ga at 1.90 to 1.94 Å, where Se had 3 Ga at 2.46 Å, and 2 S atoms have moved 0.9 Å off their sites, and two S have formed a bond of 2.12 Å.", "With self-interaction taken out, the study in r²SCAN traps a hole 0.62 eV from the valence-band top, at a charge of 0. Methods can differ by half an eV or more on such a carrier, even on one structure."]}, "run_times": {"this_property": ["Our DFT code, r²SCAN single point, 2 runs (7 atoms): 6 s (100 k-points) and 8 s (256 k-points) on 4 vCPUs (AMD EPYC).", "Our DFT code, r²SCAN single point with band energies, 2 runs (7 atoms, 100 k-points): 6 s (bands at 3 k-points) and 10 s (bands at 59 k-points) on 4 vCPUs (AMD EPYC).", "Our DFT code, HSE06 single point with band energies (7 atoms, 100 k-points, bands at 2 k-points): 6.7 min on 16 vCPUs (AMD EPYC).", "Our DFT code, r²SCAN single point with band energies (7 atoms, 128 k-points, bands at 4 k-points): 10 s on 4 vCPUs (Intel Xeon).", "Our DFT code, r²SCAN DFPT Γ-point phonons, permittivity and Born charges with their ground state (7 atoms, 98 k-points, further k-points of its own for the field's response): 14 s on 16 vCPUs (AMD EPYC).", "pydefect, finite-size charge corrections, 12 runs: 2 to 3 s each on 4 vCPUs (AMD EPYC), summing to 28 s.", "Its runs, timed or not, include those on the perfect crystal, and the semilocal search for the defect's structures."]}}